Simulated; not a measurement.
{"formula": "Ga2Cr4O9", "space_group": "P-3c1", "property": "Bader charges", "method": {"name": "r²SCAN+U (U = 1 eV on Cr), with Bader's analysis of the density", "program": "our DFT code", "known_error": "In our tests on over 100 crystals, our DFT code's and VASP's mean charges of an element differed by 0.01 e in the median, and by about 0.3 e at most, in perchlorates, where our DFT code's match a calculation with all the electrons."}, "notes": ["A Bader charge is not an oxidation state: in a salt it's usually smaller, and in an alloy it also counts how the atoms share the space.", "Our own script averages the atoms' charges, and gives any maximum of the density on a bond between two like atoms of a non-metal or metalloid to those atoms.", "The remaining notes are on the crystal's structure and ground state.", "In our tests on oxides, the gap in r²SCAN with a U missed measured ones by 0.5 eV on average, and was about as often too wide as too narrow.", "r²SCAN+U can choose the wrong magnetic order, or give one to a crystal that really has none."], "structure": {"cell": {"a": 4.985, "c": 13.543}, "sites": [["Ga", "4c", 0, 0, 0.1478], ["Cr", "4d", "1/3", "2/3", 0.0139], ["Cr", "4d", "1/3", "2/3", 0.3167], ["O", "6f", 0.3031, 0, 0.25], ["O", "12g", 0.0284, 0.3601, 0.9165]], "relaxed_in": "r²SCAN+U (U = 1 eV on Cr)", "starting_structure": "a calculated one from the Alexandria database"}, "values": {"mean_charges_e": {"Ga": 2.0, "Cr": 1.87, "O": -1.28}, "mean_basin_volumes_Å3": {"Ga": 7.0, "Cr": 7.7, "O": 11.2}}, "ground_state": {"method": "r²SCAN+U", "program": "our DFT code", "energy_above_hull_meV_per_atom": 17, "magnetic_order": "antiferromagnetic"}, "run_times": {"this_property": ["Our DFT code, r²SCAN+U single point with Bader charges (30 atoms, 144 k-points, spin-polarised): 45 s on 16 vCPUs (AMD EPYC)."]}}